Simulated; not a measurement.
{"formula": "Y5S7", "space_group": "C2/m", "property": "orbital make-up of the electronic states", "method": {"name": "r²SCAN, with Löwdin's projections of the states", "program": "our DFT code", "known_error": "In our tests on 61 crystals, our DFT code and VASP agreed within 0.05 eV on a centre and 1 point on a share nine times in ten, but another choice of orbitals often changes a share by 10 to 60% of itself, and typically moves a centre by 0.1 eV, or by 0.3 for an early metal's d and 0.7 for a metal's p."}, "notes": ["Our DFT code projects the states on free atoms' orbitals, made orthogonal by Löwdin's method, and our own script averages over energy, so counts and shares are approximate.", "A shell's centre is the mean energy of the middle 80% of its filled states, over all its element's atoms, and its marks are the means around their 10% and 90% points. Its count includes its share of the bonds, so a formally empty shell has one too.", "Energies are from the Fermi level, and states are counted down to −17 eV. A shell may have gaps between its marks, so its centre is a mean and needn't be a level. Weight in a distant band can pull a mark far out, and the centre too.", "Densities of states are of both spins, and are converged to about 5%, except beside narrow peaks and in dips. Those at the Fermi level are averaged over about 0.1 eV, so beside a steep edge they take in its tail.", "The rest of the states lies in shells that aren't named, such as most elements' outer s, or in no orbital, as between the atoms. Most metals' empty p shells aren't projected on, so their neighbours' counts and shares take in part of that weight.", "The d shell of Y is wide enough to take in part of the neighbours' states, so its weight in the filled states and at the Fermi level can be too high."], "structure": {"cell": {"a": 12.854, "b": 3.81, "c": 11.604, "beta": 104.65}, "sites": [["Y", "2a", 0, 0, 0], ["Y", "4i", 0.1118, 0, 0.4214], ["Y", "4i", 0.3004, 0, 0.1876], ["S", "2d", 0, 0.5, 0.5], ["S", "4i", 0.0417, 0, 0.7852], ["S", "4i", 0.2593, 0, 0.6469], ["S", "4i", 0.3412, 0, 0.9484]], "relaxed_in": "r²SCAN", "starting_structure": "a calculated one from the Materials Project"}, "values": {"filled_shells": {"Y 4d": {"electrons_per_atom": 1.8, "centre_eV": null, "lower_mark_eV": null, "upper_mark_eV": -2.0}, "S 3p": {"electrons_per_atom": 4.8, "centre_eV": -4.43, "lower_mark_eV": -5.8, "upper_mark_eV": -3.2}}, "states_at_the_fermi_level_per_eV_per_atom": 0.12, "mean_states_per_eV_per_atom_in_ranges_from_the_fermi_level": {"−1.5 to 0 eV": 0.056, "−0.3 to 0 eV": 0.12, "0 to 0.3 eV": 0.18, "0 to 1.5 eV": 0.45}, "shares_at_the_fermi_level_percent": {"Y 4d": 84, "S 3p": 10, "the rest": 6}, "states_at_the_fermi_level_per_eV_per_atom_of_its_element": {"Y 4d": 0.24, "S 3p": 0.02}}, "ground_state": {"method": "r²SCAN", "program": "our DFT code", "energy_above_hull_meV_per_atom": 1, "magnetic_order": "none"}, "notes_on_the_results": {"notes": ["Part of Y 4d lies far down, among the s bands, which pull its lower mark down to −13.3 eV, and can pull its centre too, which comes out at −5.40 eV, so neither is given as a value.", "Within 1.5 eV of the Fermi level the density of states, per eV and atom and averaged over about 0.1 eV, is highest (0.87) at the upper end of that range. Unaveraged, it is under 0.002, as in a gap or a very light band, from about −2.33 to −1.03 eV."]}, "run_times": {"this_property": ["Our DFT code, r²SCAN single point with density of states (12 atoms, 400 k-points, 1,944-point k-mesh for the density of states): 36 s on 16 vCPUs (AMD EPYC)."]}}